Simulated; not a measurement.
{"what": "Modifying a surface, as before an etch: added HCl, on bare rutile SnO₂(110)", "coverage": "4 HCl molecules in the cell, which is 3.1 per nm², or 2/3 for each (1×1) cell of the unreconstructed face", "series": "The coverage changes, through 1, 2, 3, 4, 6 and 9 in the cell.", "method": "Plane-wave PAW DFT in our DFT code, with a smooth cutoff centred on 570 eV, a Γ-centred 2×2 mesh, a dipole correction, and Gaussian smearing of 0.02 eV, extrapolated to zero. Slabs and gases were relaxed in r²SCAN+rVV10. RPBE, rev-vdW-DF2 and HSE06 are single points on the r²SCAN+rVV10 structures and lattice, and of those only rev-vdW-DF2 has dispersion. The cell keeps the untreated lattice, so a modified layer can be strained. Energies have no zero-point, thermal or spin–orbit terms, and none is a barrier. Each slab's energy had a search for lower electronic states, spin-polarised ones included (a lighter one in HSE06). Each gas is the lowest of a few shapes, in each functional's own lowest spin, which needn't be the measured ground state.", "starting_surface": "Sn₄₈O₉₆, over 128.8 Å². The slab was cut from the bulk crystal, with 4 trilayers, of which the lowest 2 are held. Its back is bare and relaxed. Binding on this face changes with the number of layers. On the bare slab, split water is bound about 0.1 eV (6%) more weakly than with five or six.", "search": "Basin hopping with short anneals, on the learned potentials PET-MAD-XS and PET-MAD-S (1.6), which have no spin, tried 9,141 structures, with the added atoms on the surface, in its bonds and beneath it. The lowest structures at a lower coverage (repeated at other sites) and with other added elements were also tried here, first on a learned potential. The surface's own atoms could move, but none was added or lost. A structure didn't count if a molecule had come off (but for a hydride that hydrogen bonds hold), if two like added atoms had bonded, if one lay among the held atoms, or if it stood over 6 Å above the starting top. DFT calculated 16 of them and relaxed 12, with PET-MAD-S choosing the optimiser's steps. The lowest in this cell needn't be the real surface's form, nor one that it can reach.", "known_errors": "This surface's values haven't been checked against measurements. On elemental metals, r²SCAN+rVV10 overbound 14 measured adatoms by a mean 12% of their bonds (0.41 eV), and RPBE erred by 5%. Against nine measured enthalpies of reactions among main-group gases, the bare electronic energies were off by a mean 2% (0.16 eV) in r²SCAN+rVV10, 8% in RPBE, 5% in rev-vdW-DF2 and 2% in HSE06. Against four of tungsten's fluorides, which also lack spin–orbit coupling, r²SCAN+rVV10 overbound by a mean 7% (0.9 eV). Removal energies haven't been checked against measurements, and aren't etch rates. They can jump by several eV between coverages, with how well the hole heals. Of about 1,600 whose remaining atoms another calculation also reached, a fifth were over 10% lower with the rest in its lowest known form. RPBE's removal energies can be far below the others'. In one test each on Si, TiN and HfO₂, relaxing the slabs in RPBE at its own volume raised them by 1, 5 and 19% (up to 0.65 eV), which closed under a fifth of that difference. A second search, twice as hard and from another seed, ended over 0.05 eV a cell above or below the first in 3 of 78 plain overlayers, and in 33 of 76 rebuilt layers. Those 33 differed by a median 3% of the mean reaction energy (0.04 eV), and four by over 10%. On the same structures and one k-point, VASP differed from our DFT code by a mean 0.7% in both 173 reaction energies (0.01 eV) and 100 removal energies (0.03 eV).", "lowest_structure_in_r²SCAN+rVV10": "The added atoms lie on the surface, and break none of its back bonds. Still whole: 0 of the 4 HCl.", "reaction_energies_eV (negative is downhill)": [{"reaction": "HCl(g) → HCl(surface, split or whole)", "mean_from_the_starting_surface": {"r²SCAN+rVV10": -2.35, "RPBE": -1.4, "rev-vdW-DF2": -2.0, "HSE06": -2.02}, "methods_on_its_sign": "they agree", "mean_from_3_to_4_in_the_cell": {"r²SCAN+rVV10": -2.02, "RPBE": -1.01, "rev-vdW-DF2": -1.7, "HSE06": -1.65}}], "taking_off_an_atom": {"about": "The energy to take one atom of the surface into the gas, alone or with ligands from within 5 Å. PET-MAD-S ranked up to 12 unlike atoms that have enough within that reach, mostly with only their own and the nearest others, and DFT relaxed what the easiest of those left behind. That had no further search, so each value is an upper bound on its reaction's energy in this cell. A lone atom was taken from a modified site. Bonds and moves are net changes, since a like atom can drop into the hole. Only these products were tried.", "from_this_surface": [{"leaves_as": "SnCl₄(g)", "its_unpaired_electrons_in_r²SCAN+rVV10": 0, "energy_eV": {"r²SCAN+rVV10": 8.07, "RPBE": 3.91, "rev-vdW-DF2": 6.65, "HSE06": 6.43}, "methods_on_the_sign": "they agree", "bonds_cut": {"Sn–O": 6, "Sn–Cl": 4}, "its_ligands": "It had none of its 4 ligands, and took 4 from other atoms.", "atoms_tried": 1, "largest_move_of_the_rest_Å": 1.25}, {"leaves_as": "H₂O(g)", "its_unpaired_electrons_in_r²SCAN+rVV10": 0, "energy_eV": {"r²SCAN+rVV10": 3.7, "RPBE": 2.58, "rev-vdW-DF2": 3.24, "HSE06": 3.3}, "methods_on_the_sign": "they agree", "bonds_cut": {"Sn–O": 2, "O–H": 1}, "its_ligands": "It had 1 of its 2 ligands, and took 1 from other atoms.", "atoms_tried": 4, "largest_move_of_the_rest_Å": 0.32}]}, "the_modified_layer": {"about": "All in r²SCAN+rVV10, as means over each group. For the surface's own atoms, two numbers are the values before and after the modification. Bonds are judged by distance. A back bond joins two of the starting surface's atoms, other than H and terminal groups, and counts as broken once it's 25% longer or another atom has gone into it. ICOHP (more negative for a stronger covalent bond, and not a bond energy) and the bond order ICOBI come from our DFT code's own, still provisional projection, and compare only between bonds of the same elements. Bader's charges are left out where their basins are in doubt. Löwdin's depend on the projection, and show only trends.", "added_atoms": [{"atoms": "4 Cl, bonded to 1 Sn", "height_over_those_Å": 2.38, "Bader_charge_e": -0.61, "Löwdin_charge_e": -0.35, "Cl–Sn": {"length_Å": 2.397, "ICOHP_eV": -5.03, "ICOBI": 0.67}}, {"atoms": "4 H, bonded to 1 O", "height_over_those_Å": 0.62, "Bader_charge_e": 0.63, "Löwdin_charge_e": 0.41, "H–O": {"length_Å": 0.979, "ICOHP_eV": -9.04, "ICOBI": 0.75}}], "lowest_and_highest_added_atom_over_the_starting_top_Å": [0.6, 1.0], "mean_distance_to_the_nearest_like_added_atom_Å": {"H": 3.54, "Cl": 3.52}, "the_surface's_atoms": [{"atoms": "4 O, bonded to 1 H of the added atoms", "rise_Å": -0.01, "Bader_charge_e": [-1.22, -1.26], "change_of_Löwdin_charge_e": 0.1, "back_bonds_an_atom": {"before": 2.0, "kept": 2.0}, "kept_back_bonds": {"to": "Sn", "length_Å": [1.978, 2.106], "ICOHP_eV": [-6.07, -4.17], "ICOBI": [0.688, 0.447]}}, {"atoms": "4 Sn, bonded to 1 Cl of the added atoms", "rise_Å": 0.19, "Bader_charge_e": [2.53, 2.53], "change_of_Löwdin_charge_e": -0.14, "back_bonds_an_atom": {"before": 5.0, "kept": 5.0}, "kept_back_bonds": {"to": "O", "length_Å": [2.035, 2.08], "ICOHP_eV": [-5.0, -4.45], "ICOBI": [0.572, 0.474]}}], "broken_back_bonds_in_the_cell": 0}, "levels_eV": {"about": "The edges are the highest filled and lowest empty levels on the mesh, from the vacuum over the top face. The whole slab's are often states of its untreated back, so the upper half's take only levels with a third or more of their weight above about the starting slab's middle, and can jump by 1 eV or more as a level crosses that share. They are a thin slab's, which may be surface states, and aren't the bulk's ionisation energy or electron affinity.", "edges": {"r²SCAN+rVV10": {"before": {"whole_slab": [-7.85, -6.41], "upper_half": [-7.85, -6.41]}, "after": {"whole_slab": [-7.85, -6.33], "upper_half": [-7.95, -5.69]}}, "HSE06": {"before": {"whole_slab": [-8.66, -6.23], "upper_half": [-8.66, -6.23]}, "after": {"whole_slab": [-8.6, -6.12], "upper_half": [-8.6, -5.45]}}}, "rise_of_the_vacuum_level_over_the_held_atoms'_potential": {"r²SCAN+rVV10": 0.01, "RPBE": 0.1, "rev-vdW-DF2": 0.01, "HSE06": -0.02}}, "other_structures": {"others_that_r²SCAN+rVV10_relaxed_to_within_0.01_to_0.2_eV_a_cell": 4, "some_with_other_sites_or_bonds (which needn't be the next lowest)": [{"r²SCAN+rVV10_energy_above_this_one_eV_a_cell": 1.23, "added_atoms": "4 Cl bonded to 1 Sn; 4 H bonded to 1 O. Broken bonds of the surface's own: 1."}]}, "structure": {"about": "Relaxed in r²SCAN+rVV10, in Cartesian Å, and without its 102 deepest atoms.", "cell": [[11.709, 0.0, 0.0], [4.018, 10.997, 0.0], [0.0, 0.0, 32.0]], "added": ["Cl 12.66 4.46 15.88", "Cl 8.82 9.96 15.88", "Cl 5.68 8.37 15.88", "Cl 9.52 2.87 15.88", "H 2.15 2.47 15.49", "H 8.33 4.86 15.49", "H 4.49 10.36 15.49", "H 10.01 7.97 15.49"], "others": ["O 2.58 1.85 14.87", "O 10.45 7.35 14.87", "O 4.05 10.98 14.87", "O 7.90 5.48 14.87", "O 5.24 3.67 14.85", "O 13.10 9.17 14.85", "Sn 11.85 8.28 13.60", "Sn 3.99 2.79 13.60", "Sn 6.49 4.55 13.60", "Sn 14.35 10.05 13.60", "O 5.14 1.07 13.52", "O 13.01 6.57 13.52", "O 5.34 6.26 13.51", "O 9.18 0.77 13.51", "Sn 12.42 4.57 13.50", "Sn 8.58 10.07 13.50", "Sn 9.76 2.76 13.50", "Sn 5.92 8.26 13.50", "Sn 1.31 0.92 13.49", "Sn 9.17 6.42 13.49", "O 10.36 4.76 13.46", "O 6.52 10.26 13.46", "O 11.82 2.57 13.46", "O 7.98 8.07 13.46", "O 2.79 4.47 13.43", "O 10.66 9.97 13.43", "O 3.84 8.36 13.43", "O 7.69 2.87 13.43", "Sn 3.32 6.42 13.27", "Sn 7.16 0.92 13.27", "O 2.67 1.85 12.27", "O 10.53 7.35 12.27", "O 15.67 10.98 12.27", "O 7.81 5.48 12.27", "O 5.24 3.67 12.19", "O 13.10 9.16 12.19", "O 12.42 4.59 11.42", "O 8.58 10.09 11.42", "O 9.76 2.74 11.42", "O 5.92 8.24 11.42", "O 3.32 6.42 11.29", "O 7.16 0.92 11.29"]}, "run_times": ["r²SCAN+rVV10 relaxation of the starting surface in our DFT code, with other functionals' single points (144 atoms): 1,096 s on 16 vCPUs (AMD EPYC).", "r²SCAN+rVV10 relaxations of a gas in our DFT code, with other functionals' single points, 3 runs (2 to 5 atoms): 63 to 800 s each on 8 vCPUs (AMD EPYC).", "relaxations with the treatment undone, on the learned potential PET-MAD-S (1.6): 37 s on 16 vCPUs (AMD EPYC).", "HSE06 single points in our DFT code, from r²SCAN+rVV10's states, 2 runs (144 to 147 atoms): 2,772 to 6,589 s each on 32 vCPUs (AMD EPYC 9755).", "basin hopping on the learned potentials PET-MAD-XS and PET-MAD-S (1.6), 2 runs (152 atoms): 2,556 to 3,827 s each on 16 vCPUs (Intel Xeon).", "r²SCAN+rVV10 relaxations of a coverage's candidates in our DFT code, with other functionals' single points (152 atoms): 4,158 s on 16 vCPUs (Intel Xeon).", "relaxations with a learned potential, and not DFT, 3 runs (152 atoms): 1 s each on one shared H100.", "r²SCAN+rVV10 relaxations of the surfaces that products leave behind, in our DFT code, with other functionals' single points (149 atoms): 3,288 s on 16 vCPUs (Intel Xeon)."]}